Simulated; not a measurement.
{"formula": "KAuTe", "space_group": "Pmma", "property": "effective masses", "method": {"name": "r²SCAN+rVV10 without spin–orbit coupling or phonons, as the bare bands' conductivity masses, averaged over each edge's carriers at 300 K", "program": "The DFT code and BoltzTraP2 26.3.1", "known_error": "In our tests against HSE06 with spin–orbit coupling, r²SCAN's mean masses were 8% off for the electrons of 12 semiconductors and 13% off for the holes of nine, which were mostly too light."}, "notes": ["A carrier's mass is the harmonic mean over directions.", "The distance to the next band is the least at one k-point, among the states within 0.1 eV of the edge.", "Spin–orbit coupling on its heavy atoms can change the masses markedly.", "The remaining notes are on the crystal's structure and ground state.", "Without spin–orbit coupling, a narrow gap in r²SCAN+rVV10 of a compound of Sb, Te, Hg or Tl can be too wide as well as too narrow.", "With spin–orbit coupling a gap in r²SCAN+rVV10 is usually too narrow, so it needn't be nearer the real one than the gap without."], "values": {"electron_mass_mₑ": 0.5, "electron_masses_by_direction_mₑ": {"along a": 0.25, "along c": 0.92, "along b": 1.1}, "electron_density_of_states_mass_mₑ": 0.73, "effective_density_of_conduction_states_at_300_K_per_cm3": 1.6e+19, "conduction_bottom_at": "Γ", "distance_to_the_next_conduction_band_eV": 1.12, "hole_mass_mₑ": 0.51, "hole_masses_by_direction_mₑ": {"along a": 0.39, "along b": 0.57, "along c": 0.67}, "hole_density_of_states_mass_mₑ": 0.76, "effective_density_of_valence_states_at_300_K_per_cm3": 1.7e+19, "valence_top_at": "Γ", "distance_to_the_next_valence_band_eV": 0.44}, "structure": {"cell": {"a": 5.705, "b": 4.791, "c": 7.206}, "sites": [["K", "2e", 0.25, 0, 0.294], ["Au", "2b", 0, 0.5, 0], ["Te", "2f", 0.25, 0.5, 0.6937]], "relaxed_in": "r²SCAN+rVV10", "starting_structure": "a calculated one from the Alexandria database"}, "ground_state": {"method": "r²SCAN+rVV10", "program": "dft", "energy_above_hull_meV_per_atom": 13, "magnetic_order": "none"}, "notes_on_the_results": {"notes": ["The remaining notes are on the crystal's structure and ground state.", "The crystal lies 13 meV per atom above another structure of this formula, a measured one (COD 1510208) in space group P6_3/mmc."]}, "run_times": {"this_property": ["r²SCAN+rVV10 single point with band energies (6 atoms, 120 k-points, bands at 54 k-points): 18 s on 4 vCPUs (Intel Xeon).", "r²SCAN+rVV10 single point with band energies, 5 runs (6 atoms, 120 k-points): from 9 s (bands at 173 k-points) to 29 s (bands at 248 k-points) on 16 vCPUs (Intel Xeon), summing to 70 s.", "BoltzTraP2, band interpolation and Boltzmann transport (6 atoms, 3 bands, 686 irreducible k-points): 22 s on 4 vCPUs (AMD EPYC).", "Together these used 21 vCPU-minutes."]}}